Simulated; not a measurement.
{"formula": "NaTlBaO3", "space_group": "C2/c", "property": "Bader charges", "method": {"name": "r²SCAN, with Bader's analysis of the density", "program": "our DFT code", "known_error": "In our tests on over 100 crystals, our DFT code's and VASP's mean charges of an element differed by 0.01 e in the median, and by about 0.3 e at most, in perchlorates, where our DFT code's match a calculation with all the electrons."}, "notes": ["A Bader charge is not an oxidation state: in a salt it's usually smaller, and in an alloy it also counts how the atoms share the space.", "Our own script averages the atoms' charges, and gives any maximum of the density on a bond between two like atoms of a non-metal or metalloid to those atoms.", "The values leave out spin–orbit coupling.", "The remaining notes are on the crystal's structure and ground state.", "The gap in r²SCAN is typically 20 to 30% too narrow, by our tests."], "structure": {"cell": {"a": 5.832, "b": 11.753, "c": 5.885, "beta": 104.46}, "sites": [["Na", "4e", 0, 0.0616, 0.25], ["Tl", "4e", 0, 0.4391, 0.25], ["Ba", "4e", 0, 0.7536, 0.25], ["O", "4e", 0, 0.2566, 0.25], ["O", "8f", 0.2345, 0.4373, 0.99]], "relaxed_in": "r²SCAN", "starting_structure": "a calculated one from the Alexandria database"}, "values": {"mean_charges_e": {"Na": 0.86, "Tl": 1.38, "Ba": 1.57, "O": -1.27}, "mean_basin_volumes_Å3": {"Na": 8.2, "Tl": 18.1, "Ba": 24.1, "O": 15.8}}, "ground_state": {"method": "r²SCAN", "program": "our DFT code", "energy_above_hull_meV_per_atom": 0, "magnetic_order": "none"}, "run_times": {"this_property": ["Our DFT code, r²SCAN single point with Bader charges (12 atoms, 240 k-points): 32 s on 4 vCPUs (Intel Xeon)."]}}